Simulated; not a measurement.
{"material": "CrB on c-BN(001)", "family": "contacts to nitride semiconductors", "design": {"semiconductor": "c-BN", "face": "(001)", "contact": "CrB"}, "name": "CrB on c-BN(001)", "semiconductor": "c-BN", "semiconductor_face": "(001)", "contact": "CrB", "contact_structure": "relaxed from COD 9008948", "contact_space_group": "Cmcm", "spin": "none, so any magnetic order is left out", "terminating_element": null, "segregated_element": null, "method": "Periodic cells of alternating semiconductor and contact, each with two interfaces and its own orientation of the contact, which takes the strain. The learned potential PET-MAD chose each cell's endings and arrangement. Our DFT code then relaxed all but the semiconductor's middle in r²SCAN (PAW, 480 eV). A barrier joins r²SCAN's Fermi level to the bulk's HSE06 band edges through the electrostatic potential in that middle, with spin–orbit coupling in the valence edge. It and the interface energy are means of the cell's two interfaces. The interface energy is against the bulk semiconductor and the strained contact, whose strain energy is the learned potential's, at the chemical potentials given, which are in the middle of any range that is left free, and against the pure element for any added atoms. That with no reservoir has each cell at the potentials that favour it least, of those that the two crystals allow. A relaxation has settled once its forces are under 0.12 eV/Å and the next step promises under 0.03 eV, or once they are under 0.35 eV/Å and two steps have gained under 0.03 eV.", "check_against_measurements": {"summary": "This method failed its comparison with measurements on such contacts. Against published electron barriers of 13 contacts on GaN and AlN, it was 1.16 eV off (root mean square), though studies of n-type and p-type layers differ by more than that among themselves. Within one study, the difference between two contacts was 1.00 eV off, which is worse than the 0.42 eV of predicting none. AlGaN₂, BN, most compounds and interface energies are unchecked. That comparison came before the search was made to favour stoichiometric faces, and a rerun of most of its cases was still worse than predicting none. The calculated gaps of GaN and AlN are 3.15 and 5.61 eV, against a measured 3.43 (Liu et al., MRS Proceedings) and 6.02 (Physical Review B 82, 075208, 2010). So these values are this method's, and aren't known to be a real contact's.", "properties": {}}, "notes": ["every interface is clean and at 0 K; the search lets the outer 3 to 4 Å of each crystal mix, which for a reactive metal can take up most or all of the contact, as that may be only 11 Å thick", "the search is short and can miss the lowest arrangement, and the barriers have no image lowering or band bending", "the k-mesh is shifted to leave out the zone's centre, so states at a band's very edge aren't sampled; a negative barrier means that the Fermi level lies in the band, and its size is rough", "VASP supplied the band edges' small steps from the k-mesh to the true extrema, and the spin–orbit shift", "in choosing the cells, any more or less N than a stoichiometric face has was priced at whichever end of the semiconductor's range of chemical potentials favours it least"], "electron_barrier_eV": 3.35, "hole_barrier_eV": 2.43, "hse06_band_gap_eV": 5.78, "interface_energy_J_per_m2": 5.2, "interface_energy_with_no_reservoir_J_per_m2": 5.2, "values_are": "means over the cells", "cells_without_a_result": 0, "barrier_standard_error_eV": 0.5, "barrier_standard_error_is": "from the difference between a cell's two interfaces", "chemical_potentials_against_the_elements_eV": {"B": -0.54, "N": -2.1, "Cr": -0.54}, "cells": [{"contact_face": "(130)", "contact_strains_percent": [-1.5, -2.3], "area_angstrom2": 32.6, "formula": "B79Cr28N51", "electron_barrier_eV": 2.89, "hole_barrier_eV": 2.89, "interface_energy_J_per_m2": 4.99, "rough_electron_barriers_at_the_semiconductors_upper_and_lower_faces_from_the_field_in_its_middle_eV": [3.62, 2.15], "k_mesh": [6, 6, 1], "largest_force_eV_per_angstrom": 0.284, "relaxation_settled": true, "thickest_mixed_layer_angstrom": 0.0, "contact_atoms": 56, "contact_atoms_over_3.6_angstrom_from_the_semiconductors": 32, "structure_from_the_learned_potential": {"lattice_angstrom": [[2.555, 5.11, 0.0], [-5.11, 2.555, 0.0], [-1.892, -0.463, 32.685]], "species": ["B", "B", "Cr", "Cr", "Cr", "Cr", "B", "B", "B", "B", "Cr", "Cr", "Cr", "Cr", "B", "B", "N", "N", "B", "B", "B", "B", "B", "N", "N", "N", "N", "N", "B", "B", "B", "B", "B", "N", "N", "N", "N", "N", "B", "B", "B", "B", "B", "N", "N", "N", "N", "N", "B", "B", "B", "B", "B", "N", "N", "N", "N", "N", "B", "B", "B", "B", "B", "N", "N", "N", "N", "N", "B", "B", "B", "B", "B", "N", "N", "N", "N", "N", "B", "B", "B", "B", "B", "N", "N", "N", "N", "N", "B", "B", "B", "B", "B", "N", "N", "N", "N", "N", "B", "B", "B", "B", "B", "N", "N", "N", "N", "N", "B", "B", "B", "B", "B", "N", "N", "N", "N", "B", "B", "B", "Cr", "Cr", "Cr", "Cr", "B", "B", "B", "B", "Cr", "Cr", "Cr", "Cr", "B", "B", "B", "B", "Cr", "Cr", "Cr", "Cr", "B", "B", "B", "B", "Cr", "Cr", "Cr", "Cr", "B", "B", "B", "B", "Cr", "Cr", "Cr", "Cr", "B", "B"], "cartesian_positions_angstrom": [[1.901, 4.236, -13.542], [0.625, 1.676, -13.528], [-1.278, 5.828, -13.26], [-2.551, 3.273, -13.256], [-0.06, 3.614, -12.995], [-1.334, 1.06, -12.993], [-3.247, 5.21, -12.756], [-4.507, 2.647, -12.737], [-1.216, 2.638, -11.503], [0.046, 5.146, -11.494], [1.877, 4.222, -11.404], [0.631, 1.678, -11.395], [-1.908, 4.606, -11.055], [-3.229, 1.887, -10.941], [-1.297, 1.082, -10.751], [-0.058, 3.695, -10.453], [-3.254, 3.615, -10.077], [-2.336, 6.24, -9.862], [1.333, 3.8, -9.107], [-1.554, 1.286, -9.061], [-1.101, 3.868, -9.028], [-1.237, 6.386, -8.902], [-3.76, 3.793, -8.811], [-1.306, 2.567, -8.212], [1.252, 5.098, -8.196], [1.273, 2.544, -8.128], [-1.228, 5.086, -8.089], [-3.868, 2.547, -8.023], [-0.014, 2.551, -7.215], [0.024, 5.086, -7.193], [2.514, 5.108, -7.188], [-2.535, 5.098, -7.181], [-2.549, 2.561, -7.17], [0.004, 3.814, -6.317], [-0.029, 1.28, -6.319], [-2.542, 1.268, -6.315], [-2.567, 6.377, -6.315], [-2.546, 3.829, -6.301], [-3.839, 3.831, -5.401], [-1.277, 6.386, -5.404], [-1.27, 3.827, -5.395], [1.277, 3.816, -5.402], [-1.286, 1.277, -5.393], [-3.836, 2.55, -4.514], [-1.279, 5.106, -4.517], [1.275, 2.55, -4.508], [1.27, 5.099, -4.514], [-1.279, 2.551, -4.502], [-0.006, 5.111, -3.606], [-2.559, 2.558, -3.602], [-2.554, 5.108, -3.605], [-0.006, -0.001, -3.608], [0.001, 2.556, -3.6], [0.0, 6.387, -2.71], [-2.555, 3.832, -2.71], [-2.555, 6.387, -2.71], [0.0, 1.278, -2.71], [0.0, 3.832, -2.71], [1.278, 3.832, -1.807], [-1.278, 1.278, -1.807], [-1.278, 3.832, -1.807], [-1.278, 6.387, -1.807], [-3.832, 3.832, -1.807], [1.278, 5.11, -0.903], [-1.278, 2.555, -0.903], [-1.278, 5.11, -0.903], [-3.832, 2.555, -0.903], [-3.832, 5.11, -0.903], [-2.555, 5.11, 0.0], [0.0, 0.0, 0.0], [0.0, 2.555, 0.0], [0.0, 5.11, 0.0], [-2.555, 2.555, 0.0], [-2.555, 6.387, 0.903], [0.0, 1.278, 0.903], [0.0, 3.832, 0.903], [0.0, 6.387, 0.903], [-2.555, 3.832, 0.903], [-1.278, 3.832, 1.807], [-1.278, 6.387, 1.807], [-3.832, 3.832, 1.807], [1.278, 3.832, 1.807], [-1.278, 1.278, 1.807], [-1.278, 5.11, 2.71], [-3.832, 2.555, 2.71], [-3.832, 5.11, 2.71], [1.278, 5.11, 2.71], [-1.278, 2.555, 2.71], [0.0, 2.554, 3.609], [0.001, 5.117, 3.615], [-2.55, 2.555, 3.617], [-2.555, 5.111, 3.608], [-0.003, -0.006, 3.6], [0.002, 1.271, 4.51], [-2.555, 6.388, 4.5], [-0.0, 3.839, 4.513], [-2.552, 1.279, 4.52], [-2.559, 3.829, 4.523], [-1.288, 6.374, 5.393], [1.287, 3.857, 5.399], [-3.844, 3.831, 5.408], [-1.274, 3.84, 5.418], [-1.265, 1.278, 5.425], [1.276, 2.591, 6.279], [-3.853, 2.518, 6.288], [-1.276, 5.116, 6.31], [-1.262, 2.534, 6.338], [1.304, 5.132, 6.357], [-2.594, 2.535, 7.19], [0.032, 2.668, 7.198], [-2.552, 5.103, 7.212], [0.012, 5.155, 7.244], [-2.526, 7.564, 7.287], [-2.794, 3.802, 7.977], [-0.055, 3.885, 8.069], [-2.58, 1.318, 8.095], [-2.599, 6.293, 8.187], [-4.222, 3.917, 8.335], [-0.744, 4.105, 9.353], [-1.936, 1.507, 9.375], [1.155, 3.29, 9.57], [-1.41, 6.121, 9.792], [-0.159, 0.632, 9.85], [-2.716, 3.597, 9.954], [-0.838, 2.569, 10.164], [0.464, 5.118, 10.262], [-2.655, 5.12, 11.33], [-3.911, 2.534, 11.358], [-2.038, 1.617, 11.634], [-0.753, 4.149, 11.636], [0.488, 1.931, 11.86], [1.775, 4.478, 11.886], [-1.421, 6.081, 12.115], [-2.705, 3.542, 12.158], [0.562, 3.494, 13.321], [-0.716, 0.944, 13.318], [-2.631, 5.097, 13.569], [-3.918, 2.538, 13.571], [-0.111, 5.43, 13.828], [-1.388, 2.876, 13.833], [1.801, 4.474, 14.086], [0.526, 1.917, 14.08], [-1.325, 4.44, 15.272], [-2.603, 1.885, 15.27], [0.589, 3.483, 15.523], [-0.688, 0.929, 15.522], [-1.998, 6.374, 15.783], [-3.276, 3.818, 15.782], [-0.084, 5.416, 16.034], [-1.362, 2.862, 16.034], [-3.209, 5.383, 17.223], [-4.485, 2.826, 17.228], [-1.3, 4.426, 17.473], [-2.572, 1.873, 17.474], [1.227, 4.762, 17.736], [-0.047, 2.203, 17.731], [-1.972, 6.362, 17.989], [-3.251, 3.805, 17.989]]}, "structure_relaxed_in_r2scan": {"lattice_angstrom": [[2.555, 5.11, 0.0], [-5.11, 2.555, 0.0], [-1.871, -0.445, 32.721]], "species": ["B", "B", "Cr", "Cr", "Cr", "Cr", "B", "B", "B", "B", "Cr", "Cr", "Cr", "Cr", "B", "B", "N", "N", "B", "B", "B", "B", "B", "N", "N", "N", "N", "N", "B", "B", "B", "B", "B", "N", "N", "N", "N", "N", "B", "B", "B", "B", "B", "N", "N", "N", "N", "N", "B", "B", "B", "B", "B", "N", "N", "N", "N", "N", "B", "B", "B", "B", "B", "N", "N", "N", "N", "N", "B", "B", "B", "B", "B", "N", "N", "N", "N", "N", "B", "B", "B", "B", "B", "N", "N", "N", "N", "N", "B", "B", "B", "B", "B", "N", "N", "N", "N", "N", "B", "B", "B", "B", "B", "N", "N", "N", "N", "N", "B", "B", "B", "B", "B", "N", "N", "N", "N", "B", "B", "B", "Cr", "Cr", "Cr", "Cr", "B", "B", "B", "B", "Cr", "Cr", "Cr", "Cr", "B", "B", "B", "B", "Cr", "Cr", "Cr", "Cr", "B", "B", "B", "B", "Cr", "Cr", "Cr", "Cr", "B", "B", "B", "B", "Cr", "Cr", "Cr", "Cr", "B", "B"], "cartesian_positions_angstrom": [[1.851, 4.236, -13.547], [0.573, 1.679, -13.525], [-1.32, 5.826, -13.286], [-2.604, 3.267, -13.283], [-0.134, 3.634, -13.001], [-1.412, 1.074, -12.976], [-3.305, 5.22, -12.762], [-4.577, 2.659, -12.745], [-1.298, 2.67, -11.539], [-0.016, 5.162, -11.508], [1.804, 4.242, -11.416], [0.562, 1.693, -11.377], [-1.944, 4.633, -11.064], [-3.309, 1.903, -10.991], [-1.376, 1.134, -10.762], [-0.073, 3.722, -10.453], [-3.296, 3.626, -10.122], [-2.357, 6.249, -9.888], [1.274, 3.806, -9.116], [-1.435, 1.284, -9.072], [-1.067, 3.879, -9.049], [-1.286, 6.392, -8.92], [-3.788, 3.802, -8.854], [-1.298, 2.569, -8.21], [1.259, 5.108, -8.179], [1.275, 2.55, -8.135], [-1.226, 5.098, -8.1], [-3.866, 2.552, -8.048], [-0.012, 2.549, -7.235], [0.019, 5.108, -7.21], [2.522, 5.111, -7.207], [-2.537, 5.105, -7.214], [-2.553, 2.565, -7.206], [0.004, 3.824, -6.329], [-0.02, 1.28, -6.319], [-2.535, 1.284, -6.312], [-2.565, 6.382, -6.317], [-2.551, 3.834, -6.315], [-3.839, 3.835, -5.41], [-1.274, 6.386, -5.415], [-1.272, 3.834, -5.416], [1.272, 3.819, -5.413], [-1.277, 1.281, -5.397], [-3.833, 2.553, -4.521], [-1.275, 5.107, -4.518], [1.275, 2.553, -4.51], [1.277, 5.101, -4.514], [-1.281, 2.563, -4.511], [0.0, 5.111, -3.608], [-2.556, 2.556, -3.607], [-2.554, 5.11, -3.608], [-0.0, -0.0, -3.609], [-0.004, 2.554, -3.605], [0.0, 6.387, -2.71], [-2.555, 3.832, -2.71], [-2.555, 6.387, -2.71], [0.0, 1.278, -2.71], [0.0, 3.832, -2.71], [1.278, 3.832, -1.807], [-1.278, 1.278, -1.807], [-1.278, 3.832, -1.807], [-1.278, 6.387, -1.807], [-3.832, 3.832, -1.807], [1.278, 5.11, -0.903], [-1.278, 2.555, -0.903], [-1.278, 5.11, -0.903], [-3.832, 2.555, -0.903], [-3.832, 5.11, -0.903], [-2.555, 5.11, 0.0], [0.0, 0.0, 0.0], [0.0, 2.555, 0.0], [0.0, 5.11, 0.0], [-2.555, 2.555, 0.0], [-2.555, 6.387, 0.903], [0.0, 1.278, 0.903], [0.0, 3.832, 0.903], [0.0, 6.387, 0.903], [-2.555, 3.832, 0.903], [-1.278, 3.832, 1.807], [-1.278, 6.387, 1.807], [-3.832, 3.832, 1.807], [1.278, 3.832, 1.807], [-1.278, 1.278, 1.807], [-1.278, 5.11, 2.71], [-3.832, 2.555, 2.71], [-3.832, 5.11, 2.71], [1.278, 5.11, 2.71], [-1.278, 2.555, 2.71], [-0.0, 2.558, 3.616], [0.0, 5.115, 3.616], [-2.552, 2.554, 3.622], [-2.558, 5.112, 3.615], [-0.0, 0.003, 3.612], [-0.002, 1.28, 4.511], [-2.559, 6.39, 4.502], [-0.002, 3.842, 4.511], [-2.55, 1.274, 4.518], [-2.556, 3.83, 4.523], [-1.287, 6.375, 5.406], [1.28, 3.855, 5.41], [-3.85, 3.831, 5.417], [-1.273, 3.84, 5.428], [-1.26, 1.276, 5.44], [1.272, 2.594, 6.282], [-3.858, 2.52, 6.296], [-1.275, 5.112, 6.314], [-1.265, 2.536, 6.342], [1.303, 5.129, 6.359], [-2.596, 2.535, 7.196], [0.023, 2.681, 7.21], [-2.553, 5.105, 7.217], [0.014, 5.156, 7.246], [-2.536, 7.566, 7.307], [-2.783, 3.806, 7.975], [-0.067, 3.892, 8.071], [-2.587, 1.314, 8.089], [-2.604, 6.298, 8.184], [-4.185, 3.891, 8.364], [-0.793, 4.088, 9.317], [-1.944, 1.492, 9.359], [1.147, 3.281, 9.582], [-1.427, 6.125, 9.796], [-0.157, 0.67, 9.852], [-2.72, 3.597, 9.968], [-0.852, 2.586, 10.184], [0.474, 5.125, 10.276], [-2.658, 5.125, 11.327], [-3.925, 2.543, 11.352], [-2.038, 1.621, 11.633], [-0.743, 4.151, 11.619], [0.482, 1.954, 11.872], [1.762, 4.494, 11.895], [-1.433, 6.092, 12.112], [-2.715, 3.557, 12.156], [0.545, 3.512, 13.34], [-0.727, 0.956, 13.332], [-2.644, 5.107, 13.569], [-3.924, 2.544, 13.568], [-0.132, 5.456, 13.846], [-1.408, 2.892, 13.849], [1.784, 4.488, 14.089], [0.511, 1.932, 14.089], [-1.343, 4.458, 15.295], [-2.621, 1.902, 15.292], [0.578, 3.502, 15.535], [-0.697, 0.942, 15.526], [-2.027, 6.393, 15.809], [-3.304, 3.833, 15.803], [-0.105, 5.435, 16.044], [-1.38, 2.878, 16.046], [-3.238, 5.403, 17.244], [-4.515, 2.847, 17.249], [-1.321, 4.446, 17.498], [-2.59, 1.89, 17.499], [1.195, 4.784, 17.759], [-0.085, 2.224, 17.758], [-1.992, 6.378, 18.002], [-3.283, 3.823, 18.003]]}}, {"contact_face": "(010)", "contact_strains_percent": [-1.5, -1.6], "area_angstrom2": 32.6, "formula": "B71Cr31N40", "electron_barrier_eV": 3.82, "hole_barrier_eV": 1.96, "interface_energy_J_per_m2": 5.42, "rough_electron_barriers_at_the_semiconductors_upper_and_lower_faces_from_the_field_in_its_middle_eV": [3.15, 4.48], "k_mesh": [6, 6, 1], "largest_force_eV_per_angstrom": 0.151, "relaxation_settled": true, "thickest_mixed_layer_angstrom": 0.0, "contact_atoms": 62, "contact_atoms_over_3.6_angstrom_from_the_semiconductors": 37, "structure_from_the_learned_potential": {"lattice_angstrom": [[2.555, 5.11, 0.0], [-5.11, 2.555, 0.0], [0.064, -2.147, 30.271]], "species": ["Cr", "Cr", "Cr", "Cr", "B", "B", "B", "B", "B", "B", "B", "B", "Cr", "Cr", "Cr", "Cr", "B", "B", "N", "N", "N", "N", "N", "B", "B", "B", "B", "B", "N", "N", "N", "N", "N", "B", "B", "B", "B", "B", "N", "N", "N", "N", "N", "B", "B", "B", "B", "B", "N", "N", "N", "N", "N", "B", "B", "B", "B", "B", "N", "N", "N", "N", "N", "B", "B", "B", "B", "B", "N", "N", "N", "N", "N", "B", "B", "B", "B", "B", "N", "N", "N", "N", "N", "B", "B", "B", "B", "B", "N", "N", "N", "N", "N", "B", "B", "B", "Cr", "Cr", "Cr", "B", "B", "B", "B", "B", "B", "B", "Cr", "Cr", "Cr", "Cr", "Cr", "Cr", "Cr", "Cr", "B", "B", "B", "B", "B", "B", "B", "B", "Cr", "Cr", "Cr", "Cr", "Cr", "Cr", "Cr", "Cr", "B", "B", "B", "B", "B", "B", "B", "B", "Cr", "Cr", "Cr", "Cr"], "cartesian_positions_angstrom": [[-2.555, 5.112, -10.509], [0.0, 3.835, -10.497], [-1.276, 1.281, -10.466], [-3.831, 2.557, -10.441], [1.885, 4.481, -9.842], [-1.887, 3.188, -9.84], [0.608, 1.913, -9.811], [-0.607, 5.754, -9.81], [1.245, 3.223, -8.881], [-1.249, 4.446, -8.883], [-0.071, 0.605, -8.781], [-2.486, 1.953, -8.781], [-1.979, 6.313, -8.277], [-3.133, 3.914, -8.269], [-0.453, 2.57, -7.933], [0.447, 5.095, -7.93], [-2.465, 2.432, -7.003], [-0.091, 0.121, -7.003], [-0.001, 3.834, -6.409], [-2.502, 6.47, -6.315], [-2.612, 3.748, -6.314], [0.034, 6.337, -6.241], [-0.038, 1.329, -6.241], [1.272, 3.798, -5.496], [-1.273, 3.867, -5.496], [-1.269, 6.364, -5.408], [-3.843, 3.855, -5.407], [-1.278, 1.277, -5.344], [-1.288, 5.102, -4.52], [-3.824, 5.117, -4.52], [1.274, 5.09, -4.501], [-1.276, 2.574, -4.501], [-3.835, 2.554, -4.49], [-0.001, 5.101, -3.617], [-2.555, 2.566, -3.61], [-2.555, 5.11, -3.618], [-0.001, -0.011, -3.609], [0.0, 2.564, -3.617], [0.0, 6.387, -2.71], [-2.555, 3.832, -2.71], [-2.555, 6.387, -2.71], [0.0, 1.278, -2.71], [0.0, 3.832, -2.71], [1.278, 3.832, -1.807], [-1.278, 1.278, -1.807], [-1.278, 3.832, -1.807], [-1.278, 6.387, -1.807], [-3.832, 3.832, -1.807], [1.278, 5.11, -0.903], [-1.278, 2.555, -0.903], [-1.278, 5.11, -0.903], [-3.832, 2.555, -0.903], [-3.832, 5.11, -0.903], [-2.555, 5.11, 0.0], [0.0, 0.0, 0.0], [0.0, 2.555, 0.0], [0.0, 5.11, 0.0], [-2.555, 2.555, 0.0], [-2.555, 6.387, 0.903], [0.0, 1.278, 0.903], [0.0, 3.832, 0.903], [0.0, 6.387, 0.903], [-2.555, 3.832, 0.903], [-1.278, 3.832, 1.807], [-1.278, 6.387, 1.807], [-3.832, 3.832, 1.807], [1.278, 3.832, 1.807], [-1.278, 1.278, 1.807], [-1.278, 5.11, 2.71], [-3.832, 2.555, 2.71], [-3.832, 5.11, 2.71], [1.278, 5.11, 2.71], [-1.278, 2.555, 2.71], [-0.005, 2.561, 3.607], [-0.003, 5.105, 3.611], [-2.555, 2.558, 3.61], [-2.55, 5.107, 3.602], [0.006, -0.005, 3.604], [0.005, 1.281, 4.493], [-2.544, 6.371, 4.505], [-2.561, 1.282, 4.51], [-2.55, 3.84, 4.516], [-0.018, 3.829, 4.522], [-1.275, 1.266, 5.376], [-3.816, 3.853, 5.38], [1.281, 3.832, 5.382], [-1.273, 6.327, 5.435], [-1.307, 3.876, 5.476], [1.303, 5.107, 6.204], [-3.814, 2.575, 6.299], [1.229, 2.543, 6.306], [-1.297, 2.536, 6.358], [-1.269, 5.128, 6.387], [2.466, 5.075, 7.066], [0.003, 2.72, 7.119], [-2.546, 2.302, 7.149], [0.091, 5.017, 7.881], [-2.471, 5.681, 7.963], [-3.789, 3.765, 8.055], [-3.022, 1.76, 8.689], [-0.492, 0.348, 8.698], [0.503, 3.03, 8.709], [-1.174, 5.498, 9.627], [1.331, 4.229, 9.629], [0.038, 1.7, 9.708], [-2.48, 3.012, 9.738], [-1.838, 1.055, 10.297], [-3.115, 4.885, 10.305], [-4.39, 2.29, 10.31], [-0.582, 3.636, 10.364], [-2.488, 2.968, 11.964], [0.069, 1.692, 11.947], [-1.219, 5.522, 11.936], [1.341, 4.234, 11.934], [-1.849, 1.049, 12.573], [-4.409, 2.326, 12.574], [-0.576, 3.601, 12.591], [-3.128, 4.882, 12.585], [-1.212, 2.324, 13.608], [-3.77, 3.604, 13.606], [0.065, 4.883, 13.601], [-2.491, 6.16, 13.603], [-0.575, 0.408, 14.235], [-3.131, 1.686, 14.238], [0.704, 2.967, 14.236], [-1.851, 4.246, 14.239], [-1.213, 2.325, 15.876], [-3.769, 3.603, 15.876], [0.064, 4.881, 15.875], [-2.49, 6.159, 15.876], [-0.576, 0.408, 16.507], [-3.132, 1.685, 16.507], [0.703, 2.965, 16.507], [-1.851, 4.244, 16.507], [0.064, 1.687, 17.528], [-2.491, 2.965, 17.518], [1.341, 4.242, 17.536], [-1.214, 5.52, 17.537], [-4.411, 2.325, 18.164], [-1.856, 1.046, 18.162], [-3.127, 4.883, 18.162], [-0.572, 3.606, 18.164]]}, "structure_relaxed_in_r2scan": {"lattice_angstrom": [[2.555, 5.11, 0.0], [-5.11, 2.555, 0.0], [0.042, -2.144, 30.303]], "species": ["Cr", "Cr", "Cr", "Cr", "B", "B", "B", "B", "B", "B", "B", "B", "Cr", "Cr", "Cr", "Cr", "B", "B", "N", "N", "N", "N", "N", "B", "B", "B", "B", "B", "N", "N", "N", "N", "N", "B", "B", "B", "B", "B", "N", "N", "N", "N", "N", "B", "B", "B", "B", "B", "N", "N", "N", "N", "N", "B", "B", "B", "B", "B", "N", "N", "N", "N", "N", "B", "B", "B", "B", "B", "N", "N", "N", "N", "N", "B", "B", "B", "B", "B", "N", "N", "N", "N", "N", "B", "B", "B", "B", "B", "N", "N", "N", "N", "N", "B", "B", "B", "Cr", "Cr", "Cr", "B", "B", "B", "B", "B", "B", "B", "Cr", "Cr", "Cr", "Cr", "Cr", "Cr", "Cr", "Cr", "B", "B", "B", "B", "B", "B", "B", "B", "Cr", "Cr", "Cr", "Cr", "Cr", "Cr", "Cr", "Cr", "B", "B", "B", "B", "B", "B", "B", "B", "Cr", "Cr", "Cr", "Cr"], "cartesian_positions_angstrom": [[-2.557, 5.11, -10.51], [-0.001, 3.832, -10.469], [-1.278, 1.276, -10.443], [-3.834, 2.553, -10.478], [1.888, 4.474, -9.821], [-1.891, 3.19, -9.823], [0.621, 1.904, -9.787], [-0.623, 5.759, -9.788], [1.289, 3.196, -8.846], [-1.291, 4.468, -8.848], [-0.046, 0.608, -8.774], [-2.509, 1.946, -8.774], [-1.972, 6.347, -8.28], [-3.137, 3.871, -8.28], [-0.452, 2.601, -7.975], [0.449, 5.062, -7.973], [-2.527, 2.418, -6.992], [-0.027, 0.137, -6.993], [-0.002, 3.833, -6.428], [-2.492, 6.486, -6.317], [-2.618, 3.734, -6.316], [0.036, 6.324, -6.245], [-0.036, 1.34, -6.246], [1.275, 3.807, -5.505], [-1.277, 3.857, -5.504], [-1.266, 6.364, -5.4], [-3.844, 3.856, -5.399], [-1.277, 1.279, -5.352], [-1.286, 5.099, -4.529], [-3.821, 5.121, -4.528], [1.274, 5.09, -4.511], [-1.273, 2.576, -4.507], [-3.834, 2.555, -4.489], [0.0, 5.099, -3.62], [-2.554, 2.567, -3.61], [-2.553, 5.11, -3.621], [-0.003, -0.012, -3.609], [0.002, 2.566, -3.62], [0.0, 6.387, -2.71], [-2.555, 3.832, -2.71], [-2.555, 6.387, -2.71], [0.0, 1.278, -2.71], [0.0, 3.832, -2.71], [1.278, 3.832, -1.807], [-1.278, 1.278, -1.807], [-1.278, 3.832, -1.807], [-1.278, 6.387, -1.807], [-3.832, 3.832, -1.807], [1.278, 5.11, -0.903], [-1.278, 2.555, -0.903], [-1.278, 5.11, -0.903], [-3.832, 2.555, -0.903], [-3.832, 5.11, -0.903], [-2.555, 5.11, 0.0], [0.0, 0.0, 0.0], [0.0, 2.555, 0.0], [0.0, 5.11, 0.0], [-2.555, 2.555, 0.0], [-2.555, 6.387, 0.903], [0.0, 1.278, 0.903], [0.0, 3.832, 0.903], [0.0, 6.387, 0.903], [-2.555, 3.832, 0.903], [-1.278, 3.832, 1.807], [-1.278, 6.387, 1.807], [-3.832, 3.832, 1.807], [1.278, 3.832, 1.807], [-1.278, 1.278, 1.807], [-1.278, 5.11, 2.71], [-3.832, 2.555, 2.71], [-3.832, 5.11, 2.71], [1.278, 5.11, 2.71], [-1.278, 2.555, 2.71], [-0.007, 2.56, 3.607], [-0.004, 5.112, 3.611], [-2.555, 2.557, 3.611], [-2.55, 5.108, 3.604], [0.006, -0.007, 3.605], [0.006, 1.281, 4.498], [-2.547, 6.372, 4.514], [-2.554, 1.283, 4.52], [-2.552, 3.84, 4.52], [-0.015, 3.833, 4.522], [-1.272, 1.262, 5.394], [-3.82, 3.857, 5.386], [1.274, 3.838, 5.393], [-1.274, 6.327, 5.437], [-1.3, 3.869, 5.472], [1.299, 5.105, 6.229], [-3.816, 2.582, 6.306], [1.25, 2.548, 6.319], [-1.286, 2.536, 6.362], [-1.273, 5.118, 6.387], [2.464, 5.036, 7.065], [0.015, 2.716, 7.114], [-2.549, 2.338, 7.139], [0.058, 5.008, 7.911], [-2.456, 5.62, 7.926], [-3.825, 3.72, 8.118], [-2.98, 1.772, 8.688], [-0.543, 0.379, 8.711], [0.495, 3.026, 8.71], [-1.194, 5.51, 9.653], [1.322, 4.225, 9.63], [0.017, 1.702, 9.731], [-2.513, 3.019, 9.753], [-1.86, 1.064, 10.31], [-3.132, 4.904, 10.332], [-4.416, 2.272, 10.319], [-0.604, 3.65, 10.361], [-2.505, 2.961, 11.97], [0.043, 1.681, 11.966], [-1.247, 5.52, 11.96], [1.308, 4.232, 11.954], [-1.871, 1.05, 12.598], [-4.43, 2.324, 12.598], [-0.601, 3.6, 12.614], [-3.151, 4.88, 12.604], [-1.234, 2.321, 13.633], [-3.792, 3.603, 13.623], [0.044, 4.882, 13.618], [-2.516, 6.16, 13.627], [-0.595, 0.404, 14.258], [-3.152, 1.69, 14.258], [0.682, 2.965, 14.259], [-1.873, 4.247, 14.264], [-1.234, 2.33, 15.912], [-3.793, 3.602, 15.907], [0.04, 4.883, 15.91], [-2.514, 6.156, 15.91], [-0.601, 0.409, 16.543], [-3.153, 1.687, 16.541], [0.682, 2.965, 16.544], [-1.875, 4.242, 16.545], [0.041, 1.687, 17.555], [-2.515, 2.965, 17.549], [1.32, 4.242, 17.564], [-1.236, 5.521, 17.559], [-4.436, 2.334, 18.214], [-1.88, 1.044, 18.209], [-3.148, 4.886, 18.211], [-0.592, 3.596, 18.214]]}}], "run_times": ["structure search with the learned potential PET-MAD, 2 runs (142 to 158 atoms): 975 to 1,092 s each on 16 vCPUs (AMD EPYC).", "r²SCAN relaxation in our DFT code, 2 runs (142 to 158 atoms): 169 to 214 s each on 16 vCPUs (Intel Xeon).", "r²SCAN single point in our DFT code (158 atoms): 1,115 s on 16 vCPUs (Intel Xeon).", "r²SCAN single point in our DFT code (142 atoms): 127 s on 16 vCPUs (Intel Xeon)."]}